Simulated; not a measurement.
{"formula": "Cs2CdZnF6", "space_group": "Fm-3m", "property": "refractive index and optical absorption", "method": {"name": "r²SCAN by independent particles, moved to HSE06's gap, without excitons, local fields, phonons or spin–orbit coupling", "program": "dft", "known_error": "In our tests on 54 crystals with direct gaps over 1.2 eV, it missed the refractive index measured below the gap by 3% on average, while Abbe numbers were about a quarter too high, and absorption near the edge was often only half the measured."}, "notes": ["The onsets rest on HSE06's gap, which is too narrow in such halides, and leave out excitons, which lower a real edge and so take back part of that error. In our tests on five, that gap lay from 1.5 eV under the measured edge of absorption to 0.3 above it.", "The remaining notes are on the crystal's structure and ground state.", "The gap of a halide in r²SCAN is typically 25 to 35% too narrow, by our tests."], "structure": {"cell": {"a": 8.674}, "sites": [["Cs", "8c", 0.25, 0.25, 0.25], ["Cd", "4a", 0, 0, 0], ["Zn", "4b", 0.5, 0.5, 0.5], ["F", "24e", 0.2613, 0, 0]], "relaxed_in": "r²SCAN", "starting_structure": "a calculated one from the Alexandria database"}, "values": {"refractive_index_at_long_wavelengths": 1.58, "electronic_permittivity": 2.5, "refractive_index_at_589_nm": 1.59, "abbe_number": 76, "onset_of_direct_absorption_at_1_per_μm_eV": 6.84, "onset_above_band_gap_eV": 1.09, "onset_of_direct_absorption_at_10_per_μm_eV": 7.43, "direct_absorption_at_589_nm_per_μm": 0, "efficiency_of_an_ideal_solar_cell_0.5_μm_thick_by_direct_absorption_percent": 0.0}, "ground_state": {"method": "r²SCAN", "program": "dft", "energy_above_hull_meV_per_atom": 7, "magnetic_order": "none"}, "notes_on_the_results": {"notes": ["Every transition is moved up by 1.49 eV, which makes the least direct gap 5.75 eV, as in HSE06. That is also its band gap.", "The transition across r²SCAN's least direct gap, at Γ, is forbidden or nearly so: its Kane energy 2|p|²/m is under 0.01 eV. The first transition at that point whose mean Kane energy is 1 eV or more lies 1.09 eV higher.", "Direct absorption that is under 1 per μm, but can still matter in a thick piece, begins at the least direct gap of 5.75 eV.", "Up to 13 eV, the mean ε₂, smoothed by 0.1 eV, has peaks of 1.6 at 8.3 eV, 1.6 at 10.6 eV and 2.4 at 12.3 eV."]}, "run_times": {"this_property": ["HSE06 single point with band energies (10 atoms, 3×3×3 k-mesh, bands at 2 k-points): 9 s on 16 vCPUs (Intel Xeon).", "r²SCAN single point with independent-particle optics (10 atoms, 5×5×5 k-mesh, 80 bands, k·p interpolation between the k-points): 31 s on 4 vCPUs (Intel Xeon).", "r²SCAN single point with independent-particle optics (10 atoms, 5×5×5 k-mesh, 1 k-point for the optics, 20 empty bands): 9 s on 4 vCPUs (Intel Xeon).", "Together these used 5.1 vCPU-minutes."]}}